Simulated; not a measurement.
{"formula": "C16H12CdCl2N4O2", "space_group": "C2/c", "property": "orbital make-up of the electronic states", "method": {"name": "r²SCAN+rVV10, with Löwdin's projections of the states", "program": "our DFT code", "known_error": "In our tests on 61 crystals, our DFT code and VASP agreed within 0.05 eV on a centre and 1 point on a share nine times in ten, but another choice of orbitals often changes a share by 10 to 60% of itself, and typically moves a centre by 0.1 eV, or by 0.3 for an early metal's d and 0.7 for a metal's p."}, "notes": ["Our DFT code projects the states on free atoms' orbitals, made orthogonal by Löwdin's method, and our own script averages over energy, so counts and shares are approximate.", "A shell's centre is the mean energy of the middle 80% of its filled states, over all its element's atoms, and its marks are the means around their 10% and 90% points. Its count includes its share of the bonds, so a formally empty shell has one too.", "In our tests against measurement (in arXiv:1505.05245 and arXiv:2007.11150), r²SCAN put the d states of Zn and Cd 1.6 to 3.2 eV too high.", "Energies are from the valence-band top, and states are counted down to −12 eV, or −17 for Cd 4d. A shell may have gaps between its marks, so its centre is a mean and needn't be a level. Weight in a distant band can pull a mark far out, and the centre too.", "The shares of the highest filled and the lowest empty state are means over any states that are degenerate with them. Those within 0.3 eV can differ, since a flatter band nearby can outweigh that state.", "The rest of the states lies in shells that aren't named, such as most elements' outer s, or in no orbital, as between the atoms. Most metals' empty p shells aren't projected on, so their neighbours' counts and shares take in part of that weight.", "The remaining notes are on the crystal's structure and ground state.", "The gap in r²SCAN+rVV10 is typically 20 to 30% too narrow, by our tests."], "caution": "Some of these results are doubtful; see the notes after them.", "structure": {"cell": {"a": 28.455, "b": 3.719, "c": 17.629, "beta": 122.49}, "sites": [["Cd", "4e", 0, 0.092, 0.25], ["C", "8f", 0.0786, 0.0026, 0.139], ["C", "8f", 0.0959, 0.1109, 0.5833], ["C", "8f", 0.1137, 0.0401, 0.7322], ["C", "8f", 0.1306, 0.0381, 0.3738], ["C", "8f", 0.1483, 0.2699, 0.6185], ["C", "8f", 0.1672, 0.191, 0.7677], ["C", "8f", 0.1838, 0.3077, 0.7101], ["C", "8f", 0.2044, 0.2233, 0.8641], ["O", "8f", 0.2483, 0.1442, 0.0968], ["N", "8f", 0.0956, 0.0672, 0.2877], ["N", "8f", 0.1829, 0.0927, 0.9127], ["H", "8f", 0.0384, 0.1286, 0.1121], ["H", "8f", 0.0685, 0.0762, 0.5113], ["H", "8f", 0.1178, 0.1205, 0.4191], ["H", "8f", 0.1612, 0.3649, 0.5743], ["H", "8f", 0.2079, 0.1085, 0.9826], ["H", "8f", 0.2246, 0.4287, 0.7392], ["Cl", "8f", 0.0314, 0.4151, 0.8721]], "relaxed_in": "r²SCAN+rVV10", "starting_structure": "a measured one from the Crystallography Open Database"}, "values": {"filled_shells": {"Cd 4d": {"electrons_per_atom": 10.0, "centre_eV": -6.6, "lower_mark_eV": -6.9, "upper_mark_eV": -5.7}, "C 2p": {"electrons_per_atom": 2.7, "centre_eV": -4.84, "lower_mark_eV": -9.7, "upper_mark_eV": -0.7}, "O 2p": {"electrons_per_atom": 4.7, "centre_eV": -3.21, "lower_mark_eV": -6.8, "upper_mark_eV": -0.8}, "N 2p": {"electrons_per_atom": 3.7, "centre_eV": -5.25, "lower_mark_eV": -10.7, "upper_mark_eV": -1.0}, "H 1s": {"electrons_per_atom": 0.7, "centre_eV": -5.92, "lower_mark_eV": -10.1, "upper_mark_eV": -2.9}, "Cl 3p": {"electrons_per_atom": 5.7, "centre_eV": -1.43, "lower_mark_eV": -3.3, "upper_mark_eV": -0.6}}, "shares_within_0.3_eV_of_the_valence_band_top_percent": {"C 2p": 68, "N 2p": 16, "Cl 3p": 8, "O 2p": 7, "the rest": 1}, "shares_within_0.3_eV_of_the_conduction_band_bottom_percent": {"C 2p": 72, "O 2p": 12, "N 2p": 9, "H 1s": 1, "the rest": 6}, "shares_of_the_highest_filled_state_percent": {"C 2p": 64, "N 2p": 17, "Cl 3p": 11, "O 2p": 7, "the rest": 1}, "shares_of_the_lowest_empty_state_percent": {"C 2p": 70, "O 2p": 12, "N 2p": 8, "H 1s": 1, "the rest": 8}}, "ground_state": {"method": "r²SCAN+rVV10", "program": "our DFT code", "energy_above_hull_meV_per_atom": 180, "magnetic_order": "none"}, "notes_on_the_results": {"notes": ["What a shell has below the lowest energy that is counted, as in the 2s bands of N, O and F, is left out, so its count can be short. That limit may run through a band here, so the marks and centres of N 2p and H 1s may depend on it."]}, "run_times": {"this_property": ["Our DFT code, r²SCAN+rVV10 single point with density of states (74 atoms, 7×7×7 k-mesh, 15×15×15 k-mesh for the density of states): 38 min on 16 vCPUs (Intel Xeon)."]}}